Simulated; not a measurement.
{"formula": "NaBaP3O6N3H3", "space_group": "C2/m", "property": "band gap", "method": {"name": "HSE06, without phonons or spin–orbit coupling, but for the values that name the coupling", "program": "dft"}, "notes": ["Coordinates of k are in the reciprocal axes of the conventional cell."], "structure": {"cell": {"a": 10.831, "b": 10.33, "c": 7.923, "beta": 115.48}, "sites": [["Na", "4g", 0, 0.1787, 0], ["Ba", "4i", 0.4311, 0, 0.1933], ["P", "4i", 0.1994, 0, 0.4152], ["P", "8j", 0.2061, 0.1427, 0.7409], ["O", "4i", 0.1084, 0, 0.208], ["O", "4i", 0.3512, 0, 0.4741], ["O", "8j", 0.1176, 0.2436, 0.7701], ["O", "8j", 0.1403, 0.3492, 0.1584], ["N", "4i", 0.166, 0, 0.8108], ["N", "8j", 0.1595, 0.1284, 0.5111], ["H", "4i", 0.0669, 0, 0.7951], ["H", "8j", 0.0787, 0.1831, 0.4251]], "relaxed_in": "r²SCAN", "starting_structure": "a measured one from the Crystallography Open Database"}, "values": {"band_gap_eV": 6.59, "gap_type": "indirect", "valence_top_at": "zone-boundary point k = (0, 1, 0)", "conduction_bottom_at": "Γ", "least_direct_gap_eV": 6.94, "least_direct_gap_at": "Γ", "band_gap_with_spin_orbit_eV": 6.59}, "ground_state": {"method": "r²SCAN", "program": "dft", "energy_above_hull_meV_per_atom": 0, "band_gap_eV": 5.56, "magnetic_order": "none"}, "notes_on_the_results": {"notes": ["Spin–orbit coupling doesn't change the gap in r²SCAN on this structure, and so is taken not to change HSE06's."], "on_the_method": {"known_error": "In our tests on 19 crystals other than halides to which it gave over 6 eV, HSE06 missed the measured gap, mostly an edge of absorption, by 0.65 eV on average, and was usually too narrow."}}, "run_times": {"this_property": ["HSE06 single point with band energies (34 atoms, 12 k-points, bands at 5 k-points): 24 s on 16 vCPUs (AMD EPYC).", "r²SCAN+SOC single point with band energies (34 atoms, 3×3×3 k-mesh, with a search for the band edges over many further k-points): 20 s on 16 vCPUs (AMD EPYC).", "Together these used 12 vCPU-minutes.", "Of these, the runs added for a study of the band edges with spin–orbit coupling (methods run: r²SCAN+SOC) used 5.3 vCPU-minutes.", "A calculation may also rest on runs that weren't added for it."]}}